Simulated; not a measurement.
{"formula": "FeSb(PO4)2", "space_group": "P2_1/m", "property": "refractive index and optical absorption", "method": {"name": "r²SCAN+U+rVV10 by independent particles, moved to HSE06's gap, without excitons, local fields, phonons or spin–orbit coupling", "program": "dft", "known_error": "We have no test on magnets, and in our tests on 54 other crystals with direct gaps over 1.2 eV, it missed the refractive index measured below the gap by 3% on average."}, "notes": ["In a magnet one shift for all transitions is crude, and those within an ion's own shell, which colour many such crystals, are missing. If p, d or f levels of Sb form a band edge, spin–orbit coupling mixes them, which can brighten a weak or forbidden transition, though not one that parity forbids, and can shrink the spread between polarisations.", "The onsets share the error of HSE06's gap. In our tests on 44 magnetic insulators of 3d metals, HSE06 missed the measured gap, mostly an edge of absorption, by 0.7 eV on average, and was usually too wide.", "The remaining notes are on the crystal's structure and ground state.", "In our tests on oxides, the gap in r²SCAN with a U missed measured ones by 0.5 eV on average, and was about as often too wide as too narrow.", "r²SCAN+U+rVV10 can choose the wrong magnetic order, or give one to a crystal that really has none."], "caution": "The crystal's structure or ground state is in some doubt; see the notes after the results.", "values": {"refractive_index_at_long_wavelengths": 1.91, "electronic_permittivity": 3.64, "refractive_index_at_589_nm": 1.99, "refractive_index_at_589_nm_by_polarisation": {"at 35° from a": 1.88, "at 45° from c": 2.01, "along b": 2.06}, "birefringence_at_long_wavelengths": 0.136, "birefringence_at_589_nm": 0.182, "abbe_number": 12, "onset_of_direct_absorption_at_1_per_μm_eV": 2.95, "onset_above_band_gap_eV": 0.02, "onset_of_direct_absorption_at_10_per_μm_eV": 3.41, "direct_absorption_at_589_nm_per_μm": 0, "efficiency_of_an_ideal_solar_cell_0.5_μm_thick_by_direct_absorption_percent": 5.1}, "structure": {"cell": {"a": 4.86, "b": 6.319, "c": 9.874, "beta": 99.29}, "sites": [["Fe", "2e", 0.1522, 0.25, 0.2087], ["Sb", "2e", 0.2713, 0.25, 0.6723], ["P", "2e", 0.7583, 0.25, 0.3966], ["P", "2e", 0.854, 0.25, 0.8918], ["O", "2e", 0.1538, 0.25, 0.8553], ["O", "2e", 0.442, 0.25, 0.3724], ["O", "2e", 0.8603, 0.25, 0.5501], ["O", "2e", 0.8852, 0.25, 0.0479], ["O", "4f", 0.1166, 0.5678, 0.6798], ["O", "4f", 0.3025, 0.55, 0.1694]], "relaxed_in": "r²SCAN+U+rVV10 (U = 2.5 eV on Fe)", "starting_structure": "a calculated one from the Materials Project"}, "ground_state": {"method": "r²SCAN+U+rVV10", "program": "dft", "energy_above_hull_meV_per_atom": 44, "magnetic_order": "antiferromagnetic"}, "notes_on_the_results": {"notes": ["Every transition is moved up by 0.86 eV, which makes the least direct gap 2.94 eV, as in HSE06. That is also its band gap, to within 0.02 eV.", "The transition across r²SCAN+U+rVV10's least direct gap is weak: its Kane energy 2|p|²/m is 0.10 eV, as a mean over polarisations. That is summed over the 2 transitions within about 0.03 eV of the lowest. No transition at that point up to 3.0 eV higher has a mean Kane energy of 1 eV.", "Some polarisation reaches 1 per μm at 2.94 eV, and at 3.15 eV all of them do, a spread of 0.21 eV. The first polarisation lies at 5° from b and the last at 23° from a, 89° apart.", "Up to 10 eV, the mean ε₂, smoothed by 0.1 eV, has peaks of 1.9 at 3.9 eV, 4.1 at 6.9 eV and 2.4 at 9.0 eV.", "Sunlight (AM1.5G) offers 2.3 mA/cm² above the band gap of 2.92 eV, of which a film 500 nm thick on a mirror, with no reflection at its front, absorbs 2.1. With only the radiative loss of a perfect absorber with that gap, a film's efficiency would be 5.1%.", "The remaining notes are on the crystal's structure and ground state.", "The crystal's relaxation moved far from the starting structure.", "The crystal's strongest bonds, judged by their lengths, formed layers before its relaxation, and now form a three-dimensional network."]}, "run_times": {"this_property": ["HSE06 single point with band energies (48 atoms, 20 k-points, bands at 7 k-points, spin-polarised): 1.8 min on 32 vCPUs (AMD EPYC).", "r²SCAN+U+rVV10 single point with independent-particle optics (48 atoms, 72 k-points, 331 bands, k·p interpolation between the k-points, spin-polarised): 4.5 min on 16 vCPUs (AMD EPYC).", "r²SCAN+U+rVV10 single point with independent-particle optics (48 atoms, 72 k-points, 1 k-point for the optics, 86 empty bands, spin-polarised): 1.9 min on 16 vCPUs (AMD EPYC).", "Together these used 2.6 vCPU-hours."]}}